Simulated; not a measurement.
{"formula": "ThNi2B2C", "space_group": "I4/mmm", "property": "electron–phonon coupling and superconductivity", "method": {"name": "Harmonic phonons and their coupling to the electrons by linear response in PBEsol, with spin–orbit coupling, and then the isotropic Eliashberg equations, with an assumed μ* of 0.13, the conventional value (arXiv:cond-mat/9604124), which we take at the phonons' root mean square energy", "program": "dft", "known_error": "In our tests on 11 heavy superconductors it gave 0.4 to 3.4 times the measured transition temperatures, and typically 0.8 times."}, "notes": ["The mesh of phonons stands for a supercell 11 Å wide. The electrons' smearing of 0.4 eV, with which the phonons were calculated, can hide a weak charge-density wave. For the sums over the Fermi surface, the phonons and their coupling were interpolated onto a much denser mesh.", "In our test, V and two compounds of Ni got three to five times their measured transitions, and other crystals that are rich in V, Cr or Ni may too.", "Our own script gets the gap at 0 K, which is Δ and not 2Δ, from the isotropic transition by Mitrović's fit, the coherence length from that gap, and the penetration depth from λ and the plasma energy, as means over directions for a crystal without defects.", "It's in PBEsol since we don't run r²SCAN's linear response with spin–orbit coupling."], "caution": "Some of these results are doubtful; see the notes after them.", "values": {"electron_phonon_coupling_lambda": 0.63, "lambda_by_the_element_that_moves": {"Th": 0.18, "Ni": 0.23, "B": 0.13, "C": 0.08}, "three_lowest_branches_share_of_lambda_percent": 31, "most_strongly_coupled_share_of_the_zone_that_gives_half_of_lambda_percent": 43, "superconducting_temperature_K": 4.0, "superconducting_temperature_at_other_mu_star_K": {"0.10": 5.9, "0.16": 2.6}, "superconducting_temperature_anisotropic_K": 6.0, "superconducting_temperature_by_mcmillans_formula_K": 4.9, "superconducting_temperature_by_allen_and_dynes_formula_K": 5.0, "superconducting_gap_meV": 0.62, "gap_spread_percent": 110, "london_penetration_depth_nm": 49, "coherence_length_nm": 93, "sommerfeld_coefficient_with_phonon_enhancement_mJ_per_K2_per_mol_of_formula_units": 13, "states_of_both_spins_at_fermi_level_per_eV_per_atom": 0.55, "plasma_energy_eV": 5.1, "root_mean_square_fermi_speed_1e6_m_per_s": 0.45, "coupling_weighted_logarithmic_mean_phonon_energy_meV": 22, "coupling_weighted_root_mean_square_phonon_energy_meV": 36, "lambda_times_mean_square_phonon_energy_meV2": 820, "phonon_energy_below_which_half_of_lambda_lies_meV": 21, "highest_phonon_energy_meV": 160}, "measured": ["The measured superconducting critical temperature is 8 K (Lai et al., Physical Review B, 1995).", "Measured: superconducting temperature 8 K (LuNi2B2C type)."], "structure": {"cell": {"a": 3.69, "c": 10.083}, "sites": [["Th", "2a", 0, 0, 0], ["Ni", "4d", 0, 0.5, 0.25], ["B", "4e", 0, 0, 0.3504], ["C", "2b", 0, 0, 0.5]], "relaxed_in": "r²SCAN", "starting_structure": "a calculated one from the Materials Project"}, "ground_state": {"method": "r²SCAN", "program": "dft", "energy_above_hull_meV_per_atom": 0, "magnetic_order": "none"}, "notes_on_the_results": {"notes": ["The values aren't for the structure given, but for the one to which it relaxes again in PBEsol without spin–orbit coupling, where its volume is 2.0% smaller.", "The anisotropic transition temperature is from equations that let the gap vary over the Fermi surface, and follow the density of states away from the Fermi level. At a quarter of that temperature, the middle 90% of the states at the Fermi level have gaps of 0.46 to 1.25 meV, a spread of 105% of their mean.", "With an eighth of the points on the mesh for the Fermi surface, λ comes out 1% lower, and the transition 0.2 K lower. The full mesh's density of states is within 3% of the converged one. The phonons' own mesh wasn't refined. The phonons were calculated directly at none of the wavevectors that would double the primitive cell, so an instability there could be missed."]}, "run_times": {"this_property": ["PBEsol single point, 2 runs (6 atoms): 5 s (147 k-points) and 6 s (1,600 k-points) on 4 vCPUs (Intel Xeon).", "PBEsol relaxation (6 atoms, 576 k-points, 7 steps): 9 s on 4 vCPUs (Intel Xeon).", "PBEsol+SOC DFPT electron–phonon coupling with its ground state, Boltzmann resistivity and Eliashberg equations (6 atoms, 9×9×9 k-mesh, 3×3×3 q-mesh, 22×22×22 fine k- and q-mesh): 99 min on 60 vCPUs (Intel Xeon).", "Together these used 99 vCPU-hours."]}}